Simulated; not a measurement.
{"formula": "Cs2Rb2RuO4", "space_group": "C2/m", "property": "relaxed structure and formation energy", "method": {"name": "r²SCAN", "program": "dft", "known_error": "On oxides and halides in our tests, it missed measured formation enthalpies by 0.07 eV per atom and volumes by 1% on average. Its competing phases and elements may have used any of our builds. Put on one zero, their energies agreed within 0.13 meV per atom in nine of ten, but about one magnetic run in fifty ended in another state."}, "notes": ["A learned potential took the relaxation's first steps, and DFT finished it. No distortion of lower symmetry was looked for, except any that an order of spins or orbitals brings, so the crystal may be unstable against one.", "The hull is built from a list of measured and predicted phases of these elements, in the same method. Most of those were relaxed by a learned potential and then loosely by DFT, which in a few left the potential's cell as it was.", "In our tests the cohesive energies of 22 transition metals missed by 0.4 eV per atom on average, and a compound carries its elements' errors in proportion.", "The formation energy is relative to bcc Cs, bcc Rb, hcp Ru and O₂ molecules.", "Our list of phases has no other structure of this formula, so none was compared.", "Its gap is called direct or indirect in the zone of the magnetic cell, which is twice as large as the crystal's primitive cell and folds its bands.", "The calculation leaves out spin–orbit coupling, which is strong on Ru, and can change or remove the moments, and with them the order and any gap.", "r²SCAN can choose the wrong magnetic order, or give one to a crystal that really has none."], "caution": "Some of these results are doubtful; see the notes after them.", "structure": {"cell": {"a": 10.292, "b": 6.605, "c": 6.384, "beta": 109.37}, "sites": [["Cs", "4i", 0.3848, 0, 0.1671], ["Rb", "4i", 0.1919, 0, 0.5867], ["Ru", "2a", 0, 0, 0], ["O", "8j", 0.1077, 0.2026, 0.1895]], "relaxed_in": "r²SCAN", "before_relaxation": {"source": "a calculated one, made by putting other elements into a structure from the Materials Project or the Crystallography Open Database and relaxing it with the learned potential PET-OMat", "space_group": "C2/m", "cell": {"a": 10.484, "b": 6.714, "c": 6.528, "beta": 110.04}, "sites": [["Cs", "4i", 0.3827, 0, 0.1585], ["Rb", "4i", 0.1929, 0, 0.5812], ["Ru", "2a", 0, 0, 0], ["O", "8j", 0.1086, 0.2008, 0.1868]]}}, "values": {"formation_energy_eV_per_atom": -1.359, "energy_above_hull_meV_per_atom": 0, "cohesive_energy_eV_per_atom": 3.64, "band_gap_eV": 0.67, "gap_is_direct": false, "least_direct_gap_eV": 0.76, "density_g_per_cm3": 4.88, "volume_Å3_per_atom": 22.74, "magnetic_order": "antiferromagnetic", "kind_of_order_is_decided_in_this_method": false, "net_moment_μB_per_formula_unit": 0.0, "dimensions_of_bonding": 3, "is_polar": false, "nearest_neighbours_Å": {"Ru–O": 1.9, "Rb–O": 2.74, "Cs–O": 2.99}, "neighbours": {"Cs": "6 O (2 at 2.99, 2 at 3.03 and 2 at 3.20 Å)", "Rb": "4 O (2 at 2.74 and 2 at 2.86 Å) [RbO₄, all to one side, with angles of 58, 87, 95 and 139°]", "Ru": "4 O at 1.90 Å [RuO₄ square]", "O": "1 Ru at 1.90 Å, 2 Rb at 2.74 and 2.86 Å and 3 Cs (1 at 2.99, 1 at 3.03 and 1 at 3.20 Å)"}, "shortest_distances_of_other_pairs_Å": {"Cs–Rb": 3.58, "Rb–Ru": 3.61, "Cs–Cs": 3.68, "Rb–Rb": 3.73, "Cs–Ru": 3.74}, "lowest_mixture_of_other_formulas": [{"formula": "Cs4RuO4", "space_group": "I4/m", "share_of_atoms": 0.5, "formation_energy_eV_per_atom": -1.359, "structure_is_from": "OQMD"}, {"formula": "Rb4RuO4", "space_group": "I4/m", "share_of_atoms": 0.5, "formation_energy_eV_per_atom": -1.358, "structure_is_from": "Alexandria"}], "energy_above_that_mixture_meV_per_atom": 0}, "notes_on_the_results": {"notes": ["The magnetic order is undecided, since the lowest states are too close to rank with confidence.", "The gap depends on the order: in r²SCAN and on the same k-points, another state, with a net moment of 2.0 μB per formula unit, has a gap that is 0.11 eV narrower.", "Without a U, the gap in r²SCAN of a compound with moments on an open d shell can be several times too narrow."]}, "run_times": {"relaxation_and_ground_state": ["r²SCAN single point, 7 runs: from 8 s (9 atoms, 60 k-points, light settings) to 33 s (18 atoms, 32 k-points, spin-polarised, light settings) on 4 vCPUs (Intel Xeon), summing to 2.1 min.", "r²SCAN single point, 6 runs (spin-polarised): from 8 s (18 atoms, 32 k-points, light settings) to 35 s (9 atoms, 180 k-points) on 16 vCPUs (Intel Xeon), summing to 1.9 min.", "r²SCAN relaxation (9 atoms, 100 k-points, spin-polarised, 6 steps): 11 s on 16 vCPUs (Intel Xeon).", "r²SCAN single point with band energies, 2 runs (18 atoms, 90 k-points, spin-polarised): 25 s (bands at 14 k-points) and 68 s (bands at 186 k-points) on 16 vCPUs (Intel Xeon).", "Together these used 66 vCPU-minutes."]}}